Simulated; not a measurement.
{"formula": "C11H8ClN5O7", "space_group": "P-1", "property": "relaxed structure and formation energy", "method": {"name": "r²SCAN+rVV10", "program": "dft", "known_error": "On molecular and organic crystals with hydrogen in our tests, none with a Hubbard U, it put 14 formation energies 0.1 eV per atom below their measured enthalpies, and made volumes 5% too small, on average. Its competing phases and elements may have used any of our builds. Put on one zero, their energies agreed within 0.13 meV per atom in nine of ten, but about one magnetic run in fifty ended in another state."}, "notes": ["The hull is built from a list of measured and predicted phases of these elements, in the same method. Most of those were relaxed by a learned potential and then loosely by DFT, which in a few left the potential's cell as it was.", "The formation energy leaves out zero-point energy, which matters with so much hydrogen, and in our tests those of compounds rich in N–H bonds lay 0.06 to 0.19 eV per atom below their measured enthalpies.", "The cohesive energy is relative to free atoms, and not to free molecules.", "An organic compound can lie far above the hull and still keep, since its bonds change only over high barriers.", "The groups are judged by their atoms' distances, and leave out bonds to metals.", "A label such as C1 counts that element's sites, in the structure's order.", "The formation energy is relative to graphite, H₂ molecules, O₂ molecules, N₂ molecules and Cl₂ molecules.", "Our list of phases has no other structure of this formula, so none was compared."], "caution": "Some of these results are doubtful; see the notes after them.", "values": {"formation_energy_eV_per_atom": -0.169, "energy_above_hull_meV_per_atom": 513, "cohesive_energy_eV_per_atom": 4.82, "band_gap_eV": 1.68, "gap_is_direct": true, "least_direct_gap_eV": 1.68, "density_g_per_cm3": 1.83, "volume_Å3_per_atom": 10.14, "magnetic_order": "none", "covalent_groups_of_non_metals_per_formula_unit": {"C5H6ClN2": 1, "C6H2N3O7": 1}, "dimensions_of_bonding": 0, "is_polar": false, "nearest_neighbours_Å": {"H–N": 1.01, "C–H": 1.08, "O–N": 1.23, "C–O": 1.25, "C–N": 1.34, "C–Cl": 1.7}, "neighbours": {"C1": "1 N at 1.34 Å, 1 C at 1.41 Å (N–C–C 121°) and 1 Cl at 1.70 Å", "C2, C4, C5 and C10": "1 H at 1.08 Å and 2 C at 1.37 to 1.41 Å (C–C–C 118 to 122°)", "C3, C6, C7 and C11": "1 N at 1.35 to 1.45 Å and 2 C at 1.37 to 1.46 Å", "C8": "1 O at 1.25 Å and 2 C at 1.45 and 1.46 Å", "C9": "1 H at 1.08 Å, 1 N at 1.34 Å and 1 C at 1.38 Å (N–C–C 119°)", "H1, H3, H4, H5 and H8": "1 C at 1.08 Å", "H2": "1 N at 1.05 Å, facing 1 O at 1.63 Å (N–H···O 160°)", "H6 and H7": "1 N at 1.01 Å, facing 1 O at 2.10 to 2.23 Å (N–H···O 147 to 151°)", "O1, O2, O4, O5, O6 and O7": "1 N at 1.23 Å", "O3": "1 C at 1.25 Å", "N1": "1 H at 1.05 Å and 2 C at 1.34 Å (C–N–C 123°)", "N2, N3 and N5": "2 O at 1.23 Å (123 to 124° apart) and 1 C at 1.44 to 1.45 Å", "N4": "2 H at 1.01 Å (116° apart) and 1 C at 1.35 Å", "Cl": "1 C at 1.70 Å"}, "lowest_mixture_of_other_formulas": [{"formula": "C3H3O3N3", "space_group": "C2/c", "share_of_atoms": 0.5, "formation_energy_eV_per_atom": -0.711, "structure_is_from": "the Materials Project"}, {"formula": "NH4Cl", "space_group": "P-43m", "share_of_atoms": 0.188, "formation_energy_eV_per_atom": -0.706, "structure_is_from": "the Materials Project"}, {"formula": "C", "share_of_atoms": 0.172}, {"formula": "CO2", "space_group": "Pa-3", "share_of_atoms": 0.141, "formation_energy_eV_per_atom": -1.384, "structure_is_from": "the Materials Project"}], "energy_above_that_mixture_meV_per_atom": 513}, "structure": {"cell": {"a": 6.996, "b": 8.116, "c": 12.019, "alpha": 96.36, "beta": 106.28, "gamma": 92.51}, "sites": [["C", "2i", 0.0277, 0.3782, 0.1217], ["C", "2i", 0.0351, 0.8178, 0.0496], ["C", "2i", 0.1044, 0.2631, 0.0524], ["C", "2i", 0.2335, 0.7845, 0.0787], ["C", "2i", 0.243, 0.995, 0.5702], ["C", "2i", 0.2527, 0.0755, 0.678], ["C", "2i", 0.2728, 0.0906, 0.4861], ["C", "2i", 0.2773, 0.2547, 0.7106], ["C", "2i", 0.2977, 0.6683, 0.0072], ["C", "2i", 0.2983, 0.2621, 0.5077], ["C", "2i", 0.2972, 0.3427, 0.6148], ["H", "2i", 0.0159, 0.0915, 0.8943], ["H", "2i", 0.2127, 0.4996, 0.8574], ["H", "2i", 0.2229, 0.8604, 0.5527], ["H", "2i", 0.318, 0.3331, 0.4405], ["H", "2i", 0.3376, 0.849, 0.1571], ["H", "2i", 0.3417, 0.1405, 0.0338], ["H", "2i", 0.3877, 0.27, 0.1628], ["H", "2i", 0.4503, 0.6357, 0.0238], ["O", "2i", 0.0928, 0.8622, 0.7355], ["O", "2i", 0.2207, 0.8603, 0.3496], ["O", "2i", 0.2713, 0.3183, 0.8088], ["O", "2i", 0.3068, 0.5906, 0.5397], ["O", "2i", 0.3312, 0.0925, 0.3075], ["O", "2i", 0.35, 0.5999, 0.7258], ["O", "2i", 0.346, 0.0011, 0.864], ["N", "2i", 0.1648, 0.5911, 0.9103], ["N", "2i", 0.2291, 0.9725, 0.7651], ["N", "2i", 0.275, 0.0097, 0.374], ["N", "2i", 0.3004, 0.2369, 0.0801], ["N", "2i", 0.3188, 0.5217, 0.6277], ["Cl", "2i", 0.1719, 0.4849, 0.2502]], "relaxed_in": "r²SCAN+rVV10", "before_relaxation": {"source": "a measured one from the Crystallography Open Database", "space_group": "P-1", "cell": {"a": 7.288, "b": 8.234, "c": 12.156, "alpha": 97.12, "beta": 106.61, "gamma": 91.11}, "sites": [["C", "2i", 0.0208, 0.3803, 0.1243], ["C", "2i", 0.0344, 0.8094, 0.0462], ["C", "2i", 0.0986, 0.2688, 0.0555], ["C", "2i", 0.2236, 0.7779, 0.0742], ["C", "2i", 0.249, 0.9954, 0.5751], ["C", "2i", 0.259, 0.0785, 0.6804], ["C", "2i", 0.2696, 0.086, 0.4895], ["C", "2i", 0.2795, 0.2558, 0.7108], ["C", "2i", 0.2913, 0.6655, 0.0034], ["C", "2i", 0.2916, 0.2547, 0.5089], ["C", "2i", 0.2941, 0.3371, 0.6152], ["H", "2i", 0.0081, 0.1153, 0.9043], ["H", "2i", 0.194, 0.511, 0.856], ["H", "2i", 0.229, 0.8819, 0.5606], ["H", "2i", 0.3047, 0.3129, 0.4505], ["H", "2i", 0.3081, 0.8327, 0.1417], ["H", "2i", 0.318, 0.155, 0.034], ["H", "2i", 0.363, 0.273, 0.149], ["H", "2i", 0.4203, 0.6429, 0.022], ["O", "2i", 0.1066, 0.8826, 0.7471], ["O", "2i", 0.2267, 0.8544, 0.3574], ["O", "2i", 0.277, 0.3216, 0.8088], ["O", "2i", 0.3031, 0.5802, 0.5426], ["O", "2i", 0.3137, 0.0806, 0.3096], ["O", "2i", 0.351, 0.595, 0.7223], ["O", "2i", 0.3628, 0.0063, 0.8644], ["N", "2i", 0.1635, 0.5898, 0.9064], ["N", "2i", 0.2421, 0.9818, 0.7701], ["N", "2i", 0.2706, 0.002, 0.3782], ["N", "2i", 0.2872, 0.2426, 0.0831], ["N", "2i", 0.3147, 0.5152, 0.6272], ["Cl", "2i", 0.1594, 0.4852, 0.2516]]}}, "measured": ["Measured at 295 K: a = 7.288 Å, b = 8.234 Å, c = 12.156 Å, α = 97.12°, β = 106.61° and γ = 91.11° (Crystal Growth & Design, 2011; COD 4501077). The relaxed volume is 6.3% smaller. In the measured cell, the relaxed fractional coordinates put every atom but H within 0.21 Å of its measured place, and every H within 0.27 Å. A measured place of H is often rough, above all where it was found with X-rays, which hardly see H and put it too near the atom that it is bonded to. One N atom's 2 nearest O in the measured crystal lie at a mean of 1.21 Å, and in the relaxed one the same atoms lie at a mean of 1.23 Å. Either the calculation or the measurement may be at fault, since published coordinates are often much less sure than the cell."], "notes_on_the_results": {"notes": ["DFT reaches this structure both by itself and after a learned potential has taken the relaxation's first steps. No distortion of lower symmetry was looked for, except any that an order of spins or orbitals brings, so the crystal may be unstable against one.", "Its volume ends 6% smaller than in the measured structure from which it began. The calculation leaves out thermal and zero-point expansion.", "The strongest bonds, judged by their lengths, form separate C₆H₂O₇N₃ and C₅H₆N₂Cl groups, and the shortest contact between those is H–O at 1.63 Å. Between atoms other than H it is O–N at 2.65 Å.", "No moments survive from a start with parallel spins.", "The band gap is direct, at the zone-boundary point k = (0, 0, 0.5). The conduction bands are as low at Γ, to within 0.01 eV. Here k is in the reciprocal axes of the conventional cell.", "In our tests on crystals of molecules, so narrow a gap in r²SCAN+rVV10 was typically 25 to 40% narrower than HSE06's, which may itself be too narrow."]}, "run_times": {"relaxation_and_ground_state": ["The learned potential PET-MAD, first guess at the structure, which DFT may not use (64 atoms): 29 s on 4 vCPUs (Intel Xeon).", "r²SCAN+rVV10 single point, 2 runs (64 atoms, 18 k-points, spin-polarised): 14 to 20 s each on 16 vCPUs (AMD EPYC).", "r²SCAN+rVV10 relaxation, 5 runs (64 atoms): from 10 s (18 k-points, 2 steps) to 39 s (18 k-points, 13 steps) on 16 vCPUs (AMD EPYC), summing to 1.8 min.", "r²SCAN+rVV10 single point with band energies, 2 runs (64 atoms, 18 k-points): 25 s (bands at 30 k-points) and 84 s (bands at 95 k-points) on 16 vCPUs (Intel Xeon).", "Together these used 69 vCPU-minutes."]}}